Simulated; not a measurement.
{"formula": "LaYMg6", "space_group": "P-6m2", "property": "electric field gradients and quadrupole couplings", "method": {"name": "r²SCAN", "program": "dft", "known_error": "In our tests on 74 crystals, 83 quadrupole couplings of various elements lay typically 10% from the measured ones, and within 25% four times in five, though small ones can be far off."}, "notes": ["The gradients are for atoms at rest. Vzz is the tensor's principal value of largest size. A coupling is the size of eQVzz/h, for the isotope's tabulated quadrupole moment Q (Stone, IAEA, INDC(NDS)-0833, 2021). A site's number counts its element's sites in the structure's order."], "caution": "Some of these results are doubtful; see the notes after them.", "values": {"sites": {"La": {"Vzz_1e21_V_per_m2": 4.67, "asymmetry": 0.0, "Vzz_axis": "along c", "isotope": "139La", "quadrupole_coupling_size_MHz": 23.3, "highest_NQR_line_MHz": 4.99}, "Y": {"Vzz_1e21_V_per_m2": 2.96, "asymmetry": 0.0}, "Mg1": {"Vzz_1e21_V_per_m2": 0.66, "asymmetry": 0.41, "isotope": "25Mg", "quadrupole_coupling_size_MHz": 3.17, "highest_NQR_line_MHz": 0.922}, "Mg2": {"Vzz_1e21_V_per_m2": -0.88, "asymmetry": 0.81, "isotope": "25Mg", "quadrupole_coupling_size_MHz": 4.24, "highest_NQR_line_MHz": 1.16}}}, "structure": {"cell": {"a": 6.813, "c": 5.223}, "sites": [["La", "1a", 0, 0, 0], ["Y", "1d", "1/3", "2/3", 0.5], ["Mg", "3j", 0.5044, 0.4956, 0], ["Mg", "3k", 0.8251, 0.1749, 0.5]], "relaxed_in": "r²SCAN", "starting_structure": "a calculated one from the Alexandria database"}, "ground_state": {"method": "r²SCAN", "program": "dft", "energy_above_hull_meV_per_atom": 40, "magnetic_order": "none"}, "notes_on_the_results": {"notes": ["At Y, Mg1 and Mg2, a coarser mesh of k-points may change the gradient by up to a quarter, or by 0.04 × 10²¹ V/m² where it is small.", "Where the asymmetry is near 1, Vzz's sign and axis say little.", "The remaining notes are on the crystal's structure and ground state.", "Another structure of this formula, one from the Materials Project in space group R-3m, lies 36 meV per atom below the crystal."]}, "run_times": {"this_property": ["r²SCAN single point with electric field gradients (8 atoms, 2,304 k-points): 22 s on 16 vCPUs (Intel Xeon).", "r²SCAN single point with electric field gradients (8 atoms, 1,200 k-points): 46 s on 4 vCPUs (Intel Xeon).", "Together these used 8.9 vCPU-minutes."]}}